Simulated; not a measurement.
{"formula": "LaRhAl", "space_group": "Pbcm", "property": "orbital make-up of the electronic states", "method": {"name": "r²SCAN, with Löwdin's projections of the states", "program": "our DFT code", "known_error": "In our tests on 61 crystals, our DFT code and VASP agreed within 0.05 eV on a centre and 1 point on a share nine times in ten, but another choice of orbitals often changes a share by 10 to 60% of itself, and typically moves a centre by 0.1 eV, or by 0.3 for an early metal's d and 0.7 for a metal's p."}, "notes": ["Our DFT code projects the states on free atoms' orbitals, made orthogonal by Löwdin's method, and our own script averages over energy, so counts and shares are approximate.", "A shell's centre is the mean energy of the middle 80% of its filled states, over all its element's atoms, and its marks are the means around their 10% and 90% points. Its count includes its share of the bonds, so a formally empty shell has one too.", "Energies are from the Fermi level, and states are counted down to −12 eV, or −17 for La 5d and Al 3p. A shell may have gaps between its marks, so its centre is a mean and needn't be a level. Weight in a distant band can pull a mark far out, and the centre too.", "Densities of states are of both spins, and are converged to about 5%, except beside narrow peaks and in dips. Those at the Fermi level are averaged over about 0.1 eV, so beside a steep edge they take in its tail.", "The rest of the states lies in shells that aren't named, such as most elements' outer s, or in no orbital, as between the atoms. Most metals' empty p shells aren't projected on, so their neighbours' counts and shares take in part of that weight.", "The d shell of La is wide enough to take in part of the neighbours' states, so its weight in the filled states and at the Fermi level can be too high.", "The f shell of La is empty in the free atom, so its count is mixed in from other states, and its weight in the filled states and at the Fermi level depends much on the projection."], "caution": "The crystal's structure or ground state is in some doubt; see the notes after the results.", "values": {"filled_shells": {"La 5d": {"electrons_per_atom": 2.2, "centre_eV": -2.26, "lower_mark_eV": -5.1, "upper_mark_eV": -0.4}, "La 4f": {"electrons_per_atom": 0.2, "centre_eV": -1.82, "lower_mark_eV": -3.7, "upper_mark_eV": -0.3}, "Rh 4d": {"electrons_per_atom": 8.4, "centre_eV": -2.59, "lower_mark_eV": -3.8, "upper_mark_eV": -1.4}, "Al 3p": {"electrons_per_atom": 2.0, "centre_eV": -2.75, "lower_mark_eV": -5.7, "upper_mark_eV": -0.5}}, "states_at_the_fermi_level_per_eV_per_atom": 0.48, "mean_states_per_eV_per_atom_in_ranges_from_the_fermi_level": {"−1.5 to 0 eV": 0.6, "−0.3 to 0 eV": 0.52, "0 to 0.3 eV": 0.55, "0 to 1.5 eV": 0.77}, "shares_at_the_fermi_level_percent": {"La 5d": 41, "Al 3p": 22, "Rh 4d": 18, "La 4f": 4, "the rest": 15}, "states_at_the_fermi_level_per_eV_per_atom_of_its_element": {"La 5d": 0.6, "La 4f": 0.061, "Rh 4d": 0.26, "Al 3p": 0.31}}, "structure": {"cell": {"a": 5.794, "b": 7.844, "c": 5.657}, "sites": [["La", "4d", 0.1469, 0.0885, 0.25], ["Rh", "4d", 0.3518, 0.476, 0.25], ["Al", "4c", 0.5939, 0.25, 0]], "relaxed_in": "r²SCAN", "starting_structure": "a calculated one from the Alexandria database"}, "ground_state": {"method": "r²SCAN", "program": "our DFT code", "energy_above_hull_meV_per_atom": 20, "magnetic_order": "none"}, "notes_on_the_results": {"notes": ["Within 1.5 eV of the Fermi level the density of states, per eV and atom and averaged over about 0.1 eV, is highest (1.01) at +1.40 eV. Within 1.5 eV of the Fermi level it is lowest (0.45) at −0.65 eV.", "The remaining notes are on the crystal's structure and ground state.", "The crystal lies 20 meV per atom above another structure of this formula, one from the Materials Project in space group Pnma."]}, "run_times": {"this_property": ["Our DFT code, r²SCAN single point with density of states (12 atoms, 210 k-points, 1,296-point k-mesh for the density of states): 31 s on 16 vCPUs (Intel Xeon)."]}}